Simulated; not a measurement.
{"formula": "Sr2GeSe4", "space_group": "Ama2", "property": "point defect", "of": {"defect": "F on Se's site", "site": ["Se", "4b", 0.25, 0.0763, 0.8119]}, "method": {"name": "r²SCAN+rVV10 supercell at one k-point, searched from several starting structures in PBEsol, corrected for its size, and set against HSE06's band edges", "program": "VASP 6.6.1, with our DFT code for the band edges and the permittivity, and pydefect 0.10.1 for the correction", "known_error": "Twenty donors' levels were 0.15 eV from measured ones on average, but the seven deeper than 0.1 eV were 0.4 off and the worst 1.4; formation energies were 0.5 eV off for Schottky and Frenkel pairs, nearly all in halides, and a like calculation of neutral oxygen vacancies was 0.8 eV off."}, "notes": ["The remaining notes are on the crystal's structure and ground state.", "The gap in r²SCAN+rVV10 is typically 20 to 30% too narrow, by our tests."], "caution": "Some of these results are doubtful; see the notes after them.", "values": {"host_band_gap_eV": 2.7, "stable_charges": [1, -1], "further_charges_may_be_stable": true, "transition_levels": [{"charges": "+1/-1", "above_valence_band_eV": 1.69, "below_conduction_band_eV": 1.01}], "formation_energy_with_fermi_level_at_valence_band_top_eV": {"+1": -0.23, "0": 1.54, "-1": 3.15}, "formation_energy_with_fermi_level_in_mid_gap_eV": 1.12, "growth_for_these_energies": {"favours_the_defect": "most", "chemical_potentials_from_elements_at_0_K_eV": {"F": -4.22, "Se": -0.36}, "in_equilibrium_with": ["solid SrSe from the Materials Project", "solid Sr₂Ge₂Se₅ from the Materials Project", "solid SrF₂ from the Materials Project"]}, "capture_of_a_carrier": {"charge_before": -1, "captures": "hole", "zero_phonon_line_eV": 1.61, "relaxation_energy_eV": 0.78, "mean_phonon_energy_meV": 21, "huang_rhys_factor": 37.9, "classical_barrier_to_nonradiative_capture_eV": 0.22, "emission_peak_if_radiative_eV": 0.83, "emission_width_at_300_K_eV": 0.48}}, "structure": {"cell": {"a": 10.277, "b": 10.537, "c": 7.426}, "sites": [["Sr", "4a", 0, 0, 0], ["Sr", "4b", 0.25, 0.1921, 0.4456], ["Ge", "4b", 0.25, 0.2749, 0.9635], ["Se", "4b", 0.25, 0.0763, 0.8119], ["Se", "4b", 0.25, 0.4312, 0.7342], ["Se", "8c", 0.0605, 0.2828, 0.1435]], "relaxed_in": "r²SCAN+rVV10", "starting_structure": "a measured one from the Crystallography Open Database"}, "ground_state": {"method": "r²SCAN+rVV10", "program": "our DFT code", "energy_above_hull_meV_per_atom": 0, "magnetic_order": "none"}, "notes_on_the_results": {"notes": ["Charges from +1 to −1 were calculated, in a supercell of 56 atoms whose images lie 12.7 Å apart. There, at one mean-value k-point, away from Γ, VASP relaxed twelve defect structures with PBEsol, and then, with r²SCAN+rVV10, the best at each charge that the defect held. A relaxation stops, often at its first step in the second functional, once it is predicted to gain under 4 meV more in the first or 8 meV in the second, and that gain is counted. One that runs out of steps may have up to 50 meV left. The size correction (after Kumagai and Oba) uses a static permittivity of 10.8 to 11.2 by axis. Of three sites it is on the one that is lowest at a charge of +1, by 0.23 and 0.50 eV in PBEsol. Its other charges were started only there, and on another site its levels may differ.", "Aligned by the mean electrostatic potential, HSE06's valence-band top lies 0.32 eV below r²SCAN+rVV10's, and its conduction-band bottom 0.25 eV above r²SCAN+rVV10's, whose gap is 2.12 eV with the supercell's settings. Unless it is said below, a deep level stays put while those edges move, so its depth changes by that edge's shift.", "The level (+1/−1) takes more than one electron at once, but there the charge 0 lies 0.08 eV higher, so near that a negative U isn't shown.", "At a charge of +1, it has 1 Ge at 2.00 Å and 3 Sr at 2.66 to 2.97 Å, where Se had 1 Ge at 2.38 Å and 3 Sr at 2.98 to 3.03 Å, and lies 0.6 Å off the site. At a charge of −1, it has 3 Sr at 2.48 to 2.58 Å, where Se had 1 Ge at 2.38 Å and 3 Sr at 2.98 to 3.03 Å (of which 1 Ge is now 3.06 Å away), and lies 0.8 Å off the site.", "At a charge of −1 the defect can capture a hole from the valence-band top, which frees 1.61 eV. The atoms then move, by 5.5 amu^½ Å in mass-weighted distance, and give 0.78 eV to phonons, so the emission peaks at 0.83 eV. Of that relaxation, 0.14 eV is the correction for the cell's size, mostly for the ions' polarisation beyond it. The motion and its forces are only those within the cell. By the forces that set off that motion, the phonons' mean energy is 21 meV, and so the Huang–Rhys factor is 38. That makes the band 0.30 eV wide at half its height in the cold, and 0.48 eV at 300 K. The two states' parabolas cross 0.22 eV up, which is the classical barrier to capture without light. Any error in HSE06's gap passes into these energies. This capture is at the level (0/−1), 1.61 eV above the valence-band top and 1.09 eV below the conduction-band bottom. That isn't among the levels above, since the state at a charge of 0 misses being stable by 0.08 eV where it comes nearest. In that state, with one unpaired electron and 42% of the atoms' spin on one Ge, it has 3 Sr at 2.47 to 2.58 Å and 1 Ge at 2.96 Å, where Se had 1 Ge at 2.38 Å and 3 Sr at 2.98 to 3.03 Å, and lies 0.4 Å off the site. Stiff modes rule the phonons' mean energy, so the Huang–Rhys factor is a lower bound. In our tests in GaN, this method's emission peaks were 0.15 to 0.9 eV too low.", "F₂ is taken as no richer than at 1000 K and 1 bar, and all else is at 0 K. With the Fermi level less than 0.23 eV above the valence-band top its energy is below zero, so it would form until it had pushed the Fermi level back.", "Only the nearest neighbours are listed, so longer bonds may be left out. HSE06 often makes so wide a gap too narrow, by a few tenths of an eV or, in the widest, by over 2 eV, so levels may lie further from one edge or both than is given, and one just inside the true gap may be missed. The edges' error also passes into the formation energies of charged states, and of those with a shallow or localised carrier."]}, "run_times": {"this_property": ["Our DFT code, r²SCAN single point, 2 runs (14 atoms): 21 s (32 k-points) and 46 s (96 k-points) on 4 vCPUs (Intel Xeon Platinum 8488C).", "Our DFT code, r²SCAN single point with band energies (14 atoms, 32 k-points, bands at 54 k-points): 19 s on 16 vCPUs (AMD EPYC).", "Our DFT code, r²SCAN single point with band energies, 2 runs (14 atoms): 19 s (32 k-points, bands at 8 k-points) and 31 s (63 k-points, bands at 4 k-points) on 4 vCPUs (AMD EPYC).", "Our DFT code, HSE06 single point with band energies (14 atoms, 32 k-points, bands at 1 k-point): 2.8 min on 16 vCPUs (AMD EPYC).", "Our DFT code, r²SCAN DFPT Γ-point phonons, permittivity and Born charges with their ground state (14 atoms, 48 k-points, further k-points of its own for the field's response): 1.7 min on 16 vCPUs (AMD EPYC).", "pydefect, finite-size charge corrections, 12 runs: 2 to 3 s each on 4 vCPUs, summing to 25 s.", "Its runs, timed or not, include those on the perfect crystal, and any on an element, but not those behind its hull of competing phases."]}}